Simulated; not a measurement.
{"formula": "K2IrH2F8", "space_group": "P2_1/c", "property": "refractive index and optical absorption", "method": {"name": "r²SCAN by independent particles, moved to HSE06's gap, without excitons, local fields, phonons or spin–orbit coupling", "program": "dft", "known_error": "We have no test on magnets, and in our tests on 54 other crystals with direct gaps over 1.2 eV, it missed the refractive index measured below the gap by 3% on average."}, "notes": ["Spin–orbit coupling, which is left out, may change the gap and this spectrum.", "The onsets share the error of HSE06's gap. In our one test on a magnet of a 4d or 5d metal HSE06's gap was about 2 eV wider than the measured one, and in 44 magnetic insulators of 3d metals it missed by 0.7 eV on average.", "The remaining notes are on the crystal's structure and ground state.", "With spin–orbit coupling a gap in r²SCAN is usually too narrow, so it needn't be nearer the real one than the gap without.", "The magnetic orders were compared without spin–orbit coupling, which is strong on Ir, and can change which is lowest.", "r²SCAN can choose the wrong magnetic order, or give one to a crystal that really has none."], "caution": "Some of these results are doubtful; see the notes after them.", "structure": {"cell": {"a": 5.325, "b": 8.054, "c": 8.59, "beta": 92.15}, "sites": [["K", "4e", 0.4241, 0.1852, 0.7081], ["Ir", "2a", 0, 0, 0], ["H", "4e", 0.1402, 0.6649, 0.0547], ["F", "4e", 0.0924, 0.2365, 0.9623], ["F", "4e", 0.1792, 0.005, 0.1989], ["F", "4e", 0.2991, 0.5679, 0.3997], ["F", "4e", 0.3035, 0.6116, 0.0628]], "relaxed_in": "r²SCAN", "starting_structure": "a guess, made by putting other elements into another crystal's structure, and relaxing or resizing it with learned potentials"}, "values": {"refractive_index_at_long_wavelengths": 1.48, "electronic_permittivity": 2.2, "refractive_index_at_589_nm": 1.5, "refractive_index_at_589_nm_by_polarisation": {"along b": 1.47, "at 4° from c": 1.5, "nearly perpendicular to the bc plane": 1.54}, "birefringence_at_long_wavelengths": 0.052, "birefringence_at_589_nm": 0.069, "abbe_number": null, "onset_of_direct_absorption_at_1_per_μm_eV": 2.48, "onset_above_band_gap_eV": 0.05, "onset_of_direct_absorption_at_10_per_μm_eV": 5.68, "direct_absorption_at_589_nm_per_μm": 0, "efficiency_of_an_ideal_solar_cell_0.5_μm_thick_by_direct_absorption_percent": 3.2}, "ground_state": {"method": "r²SCAN", "program": "dft", "energy_above_hull_meV_per_atom": 0, "magnetic_order": "ferromagnetic", "kind_of_order_is_decided_in_this_method": false}, "notes_on_the_results": {"notes": ["Every transition is moved up by 1.61 eV, which makes the least direct gap 2.44 eV, as in HSE06. That is also its band gap.", "The transition across r²SCAN's least direct gap, at Γ, is forbidden or nearly so: its Kane energy 2|p|²/m is under 0.01 eV. No transition at that point up to 3.0 eV higher has a mean Kane energy of 1 eV.", "Some polarisation reaches 1 per μm at 2.46 eV, and at 2.55 eV all of them do, a spread of 0.08 eV. The first polarisation lies at 3° from a and the last along b, 90° apart.", "Up to 9 eV, the mean ε₂, smoothed by 0.1 eV, has peaks of 1.8 at 6.0 eV and 0.14 at 7.3 eV.", "The mean index rises by 0.0099 from 656 to 486 nm, for an Abbe number of 50.9, which doesn't count, since the crystal absorbs at or near those wavelengths.", "Sunlight (AM1.5G) offers 7.0 mA/cm² above the band gap of 2.44 eV, of which a film 500 nm thick on a mirror, with no reflection at its front, absorbs 1.7. With only the radiative loss of a perfect absorber with that gap, a film's efficiency would be 3.2%. That is as uncertain as the absorption near the edge.", "The shift exceeds the gap that it corrects, so the strength of the absorption near the edge is uncertain. Where that absorption is strong, the index is uncertain too, even at long wavelengths. In a magnet one shift for all transitions is crude, and those within an ion's own shell, which colour many such crystals, are missing. If p, d or f levels of Ir form a band edge, spin–orbit coupling mixes them, which can brighten a weak or forbidden transition, though not one that parity forbids, and can shrink the spread between polarisations.", "The remaining notes are on the crystal's structure and ground state.", "The magnetic order is undecided, since the lowest states are too close to rank with confidence.", "Without a U, the gap in r²SCAN of a compound with moments on an open d shell can be several times too narrow."]}, "run_times": {"this_property": ["HSE06 single point with band energies (26 atoms, 24 k-points, bands at 4 k-points, spin-polarised): 58 s on 16 vCPUs (Intel Xeon).", "r²SCAN single point with independent-particle optics (26 atoms, 128 k-points, 183 bands, k·p interpolation between the k-points, spin-polarised): 1.8 min on 16 vCPUs (Intel Xeon).", "r²SCAN single point with independent-particle optics (26 atoms, 128 k-points, 1 k-point for the optics, 44 empty bands, spin-polarised): 62 s on 16 vCPUs (Intel Xeon).", "Together these used 61 vCPU-minutes."]}}